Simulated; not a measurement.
{"material": "amorphous BeO on 4H-SiC", "family": "amorphous insulators on GaN and silicon carbide", "design": {"channel": "4H-SiC", "host": "Be", "guest": "Be", "share": 0.4, "nitrogen": 0}, "what": "one cell of amorphous BeO", "formula": "Be76O76", "method": "Quenched from the melt with the learned potential PET-MAD, which also gave the vibrations, and relaxed with its cell in r²SCAN (our DFT code). The gap with vibrations is from one snapshot, so its difference from the gap at rest is noisy. A gap is at Γ. It passes over one filled level for every 20 anions, and up to as many empty ones that are spread over fewer than ten atoms. The optical permittivity is from r²SCAN in VASP.", "check_against_measurements": {"summary": "Barriers for holes were compared with 18 photoemission values from three groups, mostly of simple oxides on GaN. A change of insulator within one group's values was 0.63 eV off, against 1.03 eV for predicting no change, but among the metal oxides alone it was hardly better than predicting no change. Barriers for electrons failed the same check (1.6 eV off, no better than no change), and oxynitrides, the interface's own dipole and the other properties are unchecked.", "properties": {"barrier for holes": {"bar": "missed, with an error in a change of 0.63 eV, where 0.5 was allowed and predicting no change gives 1.03", "least_change_taken_as_resolved": "0.65 eV"}}, "failed": {"barrier for electrons": "an error in a change of 1.63 eV, against a bar of 0.50 and 1.60 for predicting no change"}}, "known_limit": "Against 12 measured cases on GaN and SiC, ten of this method's conduction edges were within about 0.8 eV, as often high as low. MgO's was about 3 eV too low, and that of an oxide of Al and Ti 1.5 eV too high. So a change in the barrier for electrons between insulators was no better than predicting none.", "caveats": ["By our own rule, a cell is partly crystallised if its cations' strongest Bragg peak is over half a perfect crystal's. Glassy ones have 0.15 to 0.4 of it, and some lie between.", "The hybrid's gaps of these glasses can miss those of real films by about 2 eV either way. Silica's is 9.9 eV against a measured 8.9 (Afanas'ev and Stesmans, 2000), and MgO's barriers on GaN are 2.3 eV for holes and 0.1 for electrons, against a measured 1.2 and 2.8 (Supardan and colleagues, 2019)."], "quench_ps": 14.7, "partly_crystallised": false, "density_g_cm3": 2.378, "optical_permittivity_zz": 2.648, "gap_ev": {"r2scan": 5.412, "hse06": 6.574, "dielectric_dependent_pbe0": 8.579, "dielectric_dependent_pbe0_with_vibrations": 8.403}, "cations": {"Be": {"anions_around": 3.553, "median_bond_angstrom": 1.602}}, "largest_force_left_ev_angstrom": 0.03, "structure_from_learned_potential": {"lattice_angstrom": [[10.959, 0.0, 0.0], [0.0, 10.959, 0.0], [0.0, 0.0, 10.959]], "sites_fractional": [["O", 0.8609, 0.615, 0.057], ["Be", 0.2904, 0.1625, 0.2892], ["Be", 0.3712, 0.0694, 0.0199], ["Be", 0.3313, 0.4597, 0.7685], ["O", 0.8665, 0.6673, 0.6669], ["Be", 0.5366, 0.0934, 0.5397], ["Be", 0.429, 0.1589, 0.686], ["Be", 0.7929, 0.7177, 0.5469], ["Be", 0.4318, 0.3231, 0.2877], ["O", 0.4964, 0.5073, 0.5718], ["Be", 0.4672, 0.4433, 0.9498], ["O", 0.7192, 0.0788, 0.8803], ["Be", 0.3604, 0.6489, 0.2849], ["Be", 0.0161, 0.1248, 0.9046], ["O", 0.5855, 0.3698, 0.9835], ["Be", 0.1747, 0.9294, 0.0918], ["Be", 0.4927, 0.9416, 0.357], ["Be", 0.1318, 0.1899, 0.4661], ["O", 0.2869, 0.1724, 0.7367], ["Be", 0.2784, 0.4668, 0.3712], ["Be", 0.1026, 0.0368, 0.335], ["O", 0.062, 0.4996, 0.6653], ["O", 0.2977, 0.3962, 0.6433], ["Be", 0.9262, 0.4884, 0.3421], ["Be", 0.9399, 0.0422, 0.4708], ["O", 0.0308, 0.9338, 0.4125], ["Be", 0.4353, 0.9367, 0.7278], ["Be", 0.36, 0.2246, 0.8617], ["O", 0.8289, 0.432, 0.6293], ["Be", 0.0622, 0.154, 0.152], ["Be", 0.5747, 0.7842, 0.2597], ["Be", 0.499, 0.6526, 0.0727], ["O", 0.0025, 0.4318, 0.9524], ["O", 0.3103, 0.1878, 0.9887], ["Be", 0.4111, 0.3903, 0.5459], ["O", 0.3926, 0.592, 0.7683], ["Be", 0.9177, 0.5437, 0.9292], ["O", 0.4274, 0.0294, 0.6134], ["O", 0.4012, 0.5532, 0.0102], ["O", 0.1103, 0.6032, 0.0676], ["O", 0.4679, 0.7501, 0.5883], ["O", 0.712, 0.7409, 0.2283], ["Be", 0.7228, 0.6116, 0.9522], ["O", 0.0653, 0.2058, 0.0185], ["Be", 0.9806, 0.5717, 0.1212], ["Be", 0.7228, 0.3763, 0.9394], ["Be", 0.6113, 0.5182, 0.497], ["Be", 0.9587, 0.7275, 0.7605], ["Be", 0.6131, 0.9963, 0.1093], ["O", 0.8648, 0.7623, 0.4212], ["Be", 0.5843, 0.3836, 0.1269], ["Be", 0.7373, 0.4049, 0.3197], ["Be", 0.677, 0.9773, 0.4422], ["O", 0.3689, 0.9129, 0.4203], ["Be", 0.76, 0.6664, 0.3514], ["Be", 0.1401, 0.471, 0.9802], ["O", 0.7846, 0.4986, 0.8744], ["Be", 0.7698, 0.8374, 0.1458], ["O", 0.6971, 0.3071, 0.8027], ["O", 0.6948, 0.7209, 0.8629], ["O", 0.0133, 0.6435, 0.8579], ["Be", 0.1154, 0.8763, 0.5166], ["Be", 0.3855, 0.7872, 0.4791], ["Be", 0.8127, 0.0538, 0.2477], ["Be", 0.6514, 0.92, 0.6827], ["O", 0.7844, 0.5407, 0.2824], ["O", 0.4798, 0.7898, 0.9886], ["Be", 0.9884, 0.9882, 0.7153], ["O", 0.1821, 0.5053, 0.4599], ["O", 0.498, 0.1629, 0.8175], ["Be", 0.4487, 0.6189, 0.6472], ["O", 0.5245, 0.9168, 0.2067], ["Be", 0.5622, 0.1318, 0.2728], ["O", 0.2306, 0.0988, 0.4068], ["Be", 0.9284, 0.2367, 0.3295], ["Be", 0.9827, 0.6869, 0.4614], ["O", 0.5098, 0.031, 0.0127], ["O", 0.7525, 0.2254, 0.5485], ["O", 0.3203, 0.685, 0.4133], ["O", 0.5678, 0.0677, 0.3988], ["Be", 0.0934, 0.5384, 0.7915], ["Be", 0.2312, 0.272, 0.6574], ["O", 0.896, 0.1725, 0.2081], ["Be", 0.3314, 0.8416, 0.9212], ["O", 0.4733, 0.6893, 0.2175], ["Be", 0.8982, 0.8867, 0.3534], ["Be", 0.7845, 0.1047, 0.6027], ["O", 0.1038, 0.7369, 0.5105], ["O", 0.5034, 0.2384, 0.5779], ["O", 0.3739, 0.3718, 0.4051], ["Be", 0.1197, 0.7113, 0.9734], ["O", 0.8125, 0.0068, 0.391], ["O", 0.9433, 0.5572, 0.4658], ["Be", 0.7904, 0.2028, 0.8688], ["O", 0.4168, 0.3643, 0.8441], ["O", 0.2131, 0.5003, 0.8574], ["O", 0.8075, 0.2822, 0.0083], ["Be", 0.1991, 0.6417, 0.4684], ["O", 0.6341, 0.5918, 0.0618], ["O", 0.7065, 0.9007, 0.0356], ["O", 0.6576, 0.3971, 0.4449], ["Be", 0.7442, 0.6071, 0.155], ["O", 0.6987, 0.7993, 0.6309], ["O", 0.0189, 0.4992, 0.2346], ["O", 0.8768, 0.9105, 0.2032], ["O", 0.9284, 0.2123, 0.8378], ["Be", 0.5753, 0.0555, 0.8785], ["O", 0.5995, 0.8489, 0.408], ["O", 0.2171, 0.4031, 0.0805], ["Be", 0.0198, 0.9193, 0.8985], ["O", 0.4581, 0.4034, 0.1789], ["Be", 0.6276, 0.2855, 0.5293], ["O", 0.3262, 0.9358, 0.8113], ["Be", 0.1515, 0.5094, 0.1772], ["Be", 0.3443, 0.471, 0.1242], ["Be", 0.5968, 0.7596, 0.5236], ["O", 0.682, 0.0977, 0.1876], ["O", 0.0138, 0.15, 0.3996], ["O", 0.1911, 0.9619, 0.6006], ["O", 0.6871, 0.3314, 0.2081], ["O", 0.5664, 0.9206, 0.7959], ["Be", 0.3031, 0.0031, 0.5102], ["O", 0.4297, 0.1826, 0.2599], ["O", 0.9277, 0.0044, 0.9824], ["Be", 0.9801, 0.9386, 0.1043], ["O", 0.6651, 0.0229, 0.5904], ["O", 0.1868, 0.2095, 0.2079], ["O", 0.6797, 0.6422, 0.477], ["Be", 0.4495, 0.8968, 0.0822], ["O", 0.8724, 0.3523, 0.3797], ["O", 0.1313, 0.2809, 0.564], ["O", 0.3094, 0.9403, 0.0598], ["Be", 0.7894, 0.9921, 0.9605], ["Be", 0.5564, 0.2937, 0.8454], ["O", 0.9128, 0.0439, 0.6108], ["O", 0.9572, 0.8634, 0.7789], ["O", 0.09, 0.0296, 0.8174], ["Be", 0.9549, 0.2973, 0.9586], ["Be", 0.8121, 0.3496, 0.5158], ["O", 0.2793, 0.5381, 0.2431], ["Be", 0.7732, 0.2364, 0.1408], ["Be", 0.2209, 0.0159, 0.7448], ["Be", 0.1515, 0.4301, 0.5757], ["O", 0.2483, 0.7315, 0.9194], ["Be", 0.9337, 0.5259, 0.6061], ["Be", 0.7773, 0.4138, 0.7533], ["O", 0.0911, 0.0064, 0.183], ["Be", 0.2073, 0.2574, 0.0685], ["Be", 0.5986, 0.819, 0.9094], ["Be", 0.7485, 0.7188, 0.7374], ["Be", 0.3165, 0.6119, 0.8901], ["O", 0.0769, 0.8503, 0.0207]]}, "structure_after_r2scan": {"lattice_angstrom": [[10.86, 0.065, -0.015], [0.065, 11.32, -0.071], [-0.015, -0.071, 10.8]], "sites_fractional": [["O", 0.8673, 0.611, 0.0616], ["Be", 0.2883, 0.1598, 0.2943], ["Be", 0.3702, 0.0763, 0.0282], ["Be", 0.3363, 0.4639, 0.7701], ["O", 0.8651, 0.6684, 0.6658], ["Be", 0.5359, 0.0915, 0.5411], ["Be", 0.4303, 0.165, 0.686], ["Be", 0.7931, 0.7184, 0.5428], ["Be", 0.4287, 0.3186, 0.2899], ["O", 0.4965, 0.5155, 0.5695], ["Be", 0.4739, 0.446, 0.9523], ["O", 0.7212, 0.088, 0.8893], ["Be", 0.3618, 0.647, 0.2859], ["Be", 0.019, 0.122, 0.9036], ["O", 0.5921, 0.3716, 0.9872], ["Be", 0.1747, 0.9327, 0.0963], ["Be", 0.4894, 0.935, 0.3564], ["Be", 0.1296, 0.1889, 0.4703], ["O", 0.2953, 0.1948, 0.7354], ["Be", 0.2758, 0.4677, 0.3697], ["Be", 0.0996, 0.0354, 0.3381], ["O", 0.0575, 0.4986, 0.6669], ["O", 0.2977, 0.4091, 0.642], ["Be", 0.927, 0.4868, 0.3432], ["Be", 0.938, 0.0363, 0.472], ["O", 0.0295, 0.9316, 0.4104], ["Be", 0.4382, 0.9455, 0.73], ["Be", 0.3627, 0.2326, 0.8624], ["O", 0.8257, 0.4345, 0.627], ["Be", 0.0658, 0.1535, 0.1511], ["Be", 0.5739, 0.7825, 0.2566], ["Be", 0.4972, 0.65, 0.074], ["O", 0.0092, 0.4343, 0.9294], ["O", 0.3157, 0.1943, 0.992], ["Be", 0.4033, 0.4137, 0.5424], ["O", 0.3998, 0.5929, 0.7736], ["Be", 0.9159, 0.5471, 0.9324], ["O", 0.4235, 0.0326, 0.6164], ["O", 0.4018, 0.5508, 0.0147], ["O", 0.1131, 0.6008, 0.0684], ["O", 0.4684, 0.7505, 0.5905], ["O", 0.7125, 0.7381, 0.2224], ["Be", 0.7047, 0.6118, 0.9331], ["O", 0.0676, 0.2071, 0.0169], ["Be", 0.985, 0.5792, 0.1296], ["Be", 0.7288, 0.3813, 0.9412], ["Be", 0.6157, 0.5194, 0.4978], ["Be", 0.9587, 0.7251, 0.762], ["Be", 0.6087, 0.9904, 0.1108], ["O", 0.8645, 0.7605, 0.4162], ["Be", 0.5833, 0.3656, 0.1299], ["Be", 0.7371, 0.4053, 0.3188], ["Be", 0.6746, 0.9728, 0.4421], ["O", 0.3657, 0.9085, 0.4219], ["Be", 0.7576, 0.6628, 0.3465], ["Be", 0.1443, 0.471, 0.9798], ["O", 0.7804, 0.5027, 0.8724], ["Be", 0.7689, 0.8339, 0.141], ["O", 0.7031, 0.3093, 0.8034], ["O", 0.6874, 0.7236, 0.8554], ["O", 0.0124, 0.6445, 0.861], ["Be", 0.1134, 0.8697, 0.5111], ["Be", 0.383, 0.7873, 0.4813], ["Be", 0.805, 0.0554, 0.2491], ["Be", 0.6547, 0.9238, 0.6811], ["O", 0.7776, 0.5376, 0.2786], ["O", 0.4732, 0.7953, 0.9815], ["Be", 0.9802, 0.98, 0.7186], ["O", 0.1825, 0.5114, 0.4605], ["O", 0.5027, 0.1684, 0.8208], ["Be", 0.4515, 0.6243, 0.6501], ["O", 0.5209, 0.9092, 0.2038], ["Be", 0.5574, 0.1223, 0.2759], ["O", 0.2283, 0.0954, 0.4114], ["Be", 0.926, 0.2333, 0.3362], ["Be", 0.9804, 0.684, 0.4573], ["O", 0.5077, 0.0315, 0.0132], ["O", 0.7587, 0.2246, 0.543], ["O", 0.319, 0.6872, 0.4136], ["O", 0.5606, 0.0566, 0.3998], ["Be", 0.0835, 0.5245, 0.801], ["Be", 0.2388, 0.2846, 0.6524], ["O", 0.8919, 0.1716, 0.2114], ["Be", 0.3431, 0.8208, 0.9041], ["O", 0.4733, 0.6881, 0.2169], ["Be", 0.8956, 0.8836, 0.3505], ["Be", 0.7843, 0.1059, 0.5998], ["O", 0.1001, 0.7353, 0.507], ["O", 0.5116, 0.2291, 0.5774], ["O", 0.3717, 0.3752, 0.4057], ["Be", 0.118, 0.7087, 0.9732], ["O", 0.8104, 0.0026, 0.3912], ["O", 0.9389, 0.5595, 0.465], ["Be", 0.7939, 0.2046, 0.8651], ["O", 0.4245, 0.3697, 0.8442], ["O", 0.2168, 0.5023, 0.8585], ["O", 0.8226, 0.2981, 0.0094], ["Be", 0.1985, 0.6431, 0.4687], ["O", 0.6323, 0.5987, 0.052], ["O", 0.7044, 0.8987, 0.0286], ["O", 0.6593, 0.3968, 0.448], ["Be", 0.7443, 0.6063, 0.1469], ["O", 0.7023, 0.8063, 0.6257], ["O", 0.0226, 0.5027, 0.2385], ["O", 0.8751, 0.9055, 0.2009], ["O", 0.9323, 0.2074, 0.8341], ["Be", 0.5768, 0.0632, 0.8829], ["O", 0.5991, 0.8456, 0.4066], ["O", 0.2162, 0.4022, 0.0828], ["Be", 0.0171, 0.9155, 0.9032], ["O", 0.4569, 0.3937, 0.1788], ["Be", 0.6293, 0.2821, 0.5274], ["O", 0.3257, 0.9212, 0.807], ["Be", 0.154, 0.5093, 0.178], ["Be", 0.3464, 0.4678, 0.1259], ["Be", 0.5961, 0.7599, 0.5221], ["O", 0.6741, 0.0853, 0.193], ["O", 0.0091, 0.1452, 0.4071], ["O", 0.1899, 0.9483, 0.5998], ["O", 0.6908, 0.3242, 0.2103], ["O", 0.5705, 0.929, 0.7966], ["Be", 0.3027, 0.9997, 0.5129], ["O", 0.4278, 0.1824, 0.2657], ["O", 0.9281, 0.005, 0.9849], ["Be", 0.9788, 0.9398, 0.1075], ["O", 0.6664, 0.0249, 0.591], ["O", 0.1858, 0.2106, 0.2119], ["O", 0.6791, 0.6427, 0.4763], ["Be", 0.4407, 0.9004, 0.0794], ["O", 0.8774, 0.3544, 0.3783], ["O", 0.1368, 0.2897, 0.5566], ["O", 0.3073, 0.9577, 0.0758], ["Be", 0.7884, 0.9961, 0.9638], ["Be", 0.5603, 0.2948, 0.8455], ["O", 0.9105, 0.0394, 0.6137], ["O", 0.9518, 0.8586, 0.7824], ["O", 0.0888, 0.018, 0.818], ["Be", 0.9643, 0.2999, 0.9477], ["Be", 0.8111, 0.3497, 0.5142], ["O", 0.2831, 0.5375, 0.2439], ["Be", 0.7929, 0.2533, 0.1399], ["Be", 0.2097, 0.9762, 0.7432], ["Be", 0.1497, 0.436, 0.5751], ["O", 0.2485, 0.7271, 0.9203], ["Be", 0.9301, 0.5272, 0.6059], ["Be", 0.7756, 0.4165, 0.752], ["O", 0.0866, 0.0117, 0.1849], ["Be", 0.2099, 0.2594, 0.0714], ["Be", 0.6008, 0.8272, 0.9113], ["Be", 0.7487, 0.7268, 0.7326], ["Be", 0.3156, 0.6084, 0.8933], ["O", 0.0777, 0.8498, 0.0253]]}, "run_times": ["r²SCAN and HSE06 on the channel's crystal in our DFT code (8 atoms): 8 s on 16 vCPUs (Intel Xeon).", "melt, quench and vibrations of the glass with PET-MAD, 6 runs (152 atoms): 3,662 to 5,825 s each on 4 vCPUs (AMD EPYC).", "r²SCAN relaxation of the glass in our DFT code, 6 runs (152 atoms): 61 to 230 s each on 16 vCPUs (AMD EPYC, Intel Xeon).", "levels of the glass in our DFT code, once with HSE06 and twice with dielectric-dependent PBE0, 6 runs (152 atoms): 126 to 235 s each on 16 vCPUs (AMD EPYC, Intel Xeon).", "melt and quench of the insulator on the channel with PET-MAD, 10 runs (322 atoms): 1,888 to 2,488 s each on 16 vCPUs (AMD EPYC).", "r²SCAN relaxation of the stack in our DFT code, 10 runs (418 atoms): 136 to 324 s each on 16 vCPUs (AMD EPYC)."]}